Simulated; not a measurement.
{"material": "Sb(0001) on Ti-ended Ti₂AlC(0001) (211 MAX structure)", "family": "metal films on ceramics with which they would react", "design": {"metal": "Sb(0001)", "substrate": "Ti2AlC(0001):Ti"}, "interface": "Sb(0001) on Ti-ended Ti₂AlC(0001) (211 MAX structure)", "metal_structure": "α-arsenic", "model": "A clean film on a clean face, at 0 K. It is strained to a common cell with at least six of its atoms to a layer, and never to a smaller one or a multiple of that, even where the two lattices match, so it usually meets the face at many different sites. The work of adhesion is the work to part them, or twice the metal's surface energy if that is less. The contact angle follows from it by the Young–Dupré equation.", "method": "r²SCAN+rVV10 with PAW at 450 eV, in the DFT code. The learned potential PET-MAD searched for the face's reconstruction and the film's placing, and DFT relaxed the lowest that it found, with the ceramic's lower half held and the film's outer layers rigid. There is no dipole correction. Each material's crystal and surface energy, and an insulator's band edges, were calculated once beforehand, and aren't among this design's timed runs.", "check_against_measurements": {"summary": "This method failed its check. On 45 pairs that would react, changes in the work of adhesion were 1.3 J/m² from those of liquid drops, mostly read at second hand, where 0.45 was allowed and predicting none gives 0.94. Under half of the large changes had the right sign. The drops' works were divided by 0.78, for temperature. A real drop lies on the products of its reaction, while this film lies on the unreacted crystal. The angle was not scored, and the height and any barrier are unchecked.", "properties": {}}, "warnings": ["This face's ending names its highest atoms, or an ionic crystal's highest cation, which needn't make up its whole outer plane."], "caution": "Some of these results are doubtful; see the notes after them.", "work_of_adhesion_J_per_m2": 0.6, "work_to_part_J_per_m2": 2.64, "work_to_part_before_sides_relax_J_per_m2": 3.32, "work_to_part_by_PET_MAD_J_per_m2": 2.05, "given_back_as_sides_relax_J_per_m2": {"film": 0.65, "ceramic": 0.03}, "contact_angle_degrees": 0, "metal_surface_energy_J_per_m2": 0.3, "ceramic_surface_energy_mean_of_both_faces_J_per_m2": 2.33, "first_layer_above_highest_ceramic_atom_angstrom": 2.24, "first_layer_to_nearest_ceramic_atom": {"Sb–Al": {"least_angstrom": 6.92, "mean_angstrom": 7.03, "film_atoms": 6, "film_atoms_near_the_least": 6, "near_means_within_angstrom": 0.35}, "Sb–Ti": {"least_angstrom": 2.72, "mean_angstrom": 2.81, "film_atoms": 6, "film_atoms_near_the_least": 6, "near_means_within_angstrom": 0.35}, "Sb–C": {"least_angstrom": 3.51, "mean_angstrom": 3.71, "film_atoms": 6, "film_atoms_near_the_least": 5, "near_means_within_angstrom": 0.35}}, "in_the_top_angstrom_of_a_cell_of_the_bare_face": "1 Ti", "area_angstrom2": 96.6, "film_principal_strains": [0.0666, -0.069], "angle_as_laid_between_film_shortest_in_plane_bond_and_face_shortest_repeat_degrees": 17.0, "k_mesh": [3, 2, 1], "crystals": ["Ti₂AlC is indexed in P63/mmc, with a = 3.049 Å, c = 13.687 Å, as DFT relaxed it. It started from the Materials Project's entry mp-12990, which PET-MAD relaxed first.", "Sb is indexed in R-3m, with a = 4.328 Å, c = 11.344 Å, as DFT relaxed it. It started from the Crystallography Open Database's entry 9009655, which PET-MAD relaxed first."], "structure_relaxed_by_PET_MAD": {"cell_angstrom": [[-7.624, 2.641, 0.0], [-6.099, -10.563, 0.0], [0.0, 0.0, 33.86]], "elements": ["Al", "Al", "Al", "Al", "Al", "Al", "Al", "Al", "Al", "Al", "Al", "Al", "Ti", "Ti", "Ti", "Ti", "Ti", "Ti", "Ti", "Ti", "Ti", "Ti", "Ti", "Ti", "C", "C", "C", "C", "C", "C", "C", "C", "C", "C", "C", "C", "Ti", "Ti", "Ti", "Ti", "Ti", "Ti", "Ti", "Ti", "Ti", "Ti", "Ti", "Ti", "Al", "Al", "Al", "Al", "Al", "Al", "Al", "Al", "Al", "Al", "Al", "Al", "Ti", "Ti", "Ti", "Ti", "Ti", "Ti", "Ti", "Ti", "Ti", "Ti", "Ti", "Ti", "C", "C", "C", "C", "C", "C", "C", "C", "C", "C", "C", "C", "Ti", "Ti", "Ti", "Ti", "Ti", "Ti", "Ti", "Ti", "Ti", "Ti", "Ti", "Ti", "Sb", "Sb", "Sb", "Sb", "Sb", "Sb", "Sb", "Sb", "Sb", "Sb", "Sb", "Sb", "Sb", "Sb", "Sb", "Sb", "Sb", "Sb", "Sb", "Sb", "Sb", "Sb", "Sb", "Sb", "Sb", "Sb", "Sb", "Sb", "Sb", "Sb", "Sb", "Sb", "Sb", "Sb", "Sb", "Sb"], "positions_angstrom": [[-7.624, -6.162, 5.5], [-10.673, -6.162, 5.5], [-6.099, -8.803, 5.5], [-6.099, -3.521, 5.5], [-9.149, -3.521, 5.5], [-4.574, -6.162, 5.5], [-4.574, -0.88, 5.5], [-7.624, -0.88, 5.5], [-3.05, -3.521, 5.5], [-9.149, -8.803, 5.5], [-6.099, 1.76, 5.5], [-1.525, -0.88, 5.5], [-6.099, -7.042, 7.73], [-9.149, -7.042, 7.73], [-12.198, -7.042, 7.73], [-4.575, -4.402, 7.73], [-7.624, -4.402, 7.73], [-10.674, -4.402, 7.73], [-3.05, -1.761, 7.73], [-6.099, -1.761, 7.73], [-9.149, -1.761, 7.73], [-7.624, -9.683, 7.73], [-4.575, 0.88, 7.73], [-7.624, 0.88, 7.73], [-4.574, -7.923, 8.892], [-7.624, -7.923, 8.892], [-10.673, -7.923, 8.892], [-3.05, -5.282, 8.892], [-6.099, -5.282, 8.892], [-9.149, -5.282, 8.892], [-1.525, -2.641, 8.892], [-4.574, -2.641, 8.892], [-7.624, -2.641, 8.892], [-0.0, -0.0, 8.892], [-3.05, -0.0, 8.892], [-6.099, -0.0, 8.892], [-7.624, -6.162, 10.03], [-10.673, -6.162, 10.03], [-6.099, -8.803, 10.03], [-6.099, -3.521, 10.03], [-9.148, -3.521, 10.03], [-4.574, -6.162, 10.03], [-4.574, -0.88, 10.03], [-7.624, -0.88, 10.03], [-3.049, -3.521, 10.03], [-9.148, -8.803, 10.03], [-6.099, 1.76, 10.03], [-1.525, -0.88, 10.03], [-6.095, -7.042, 12.305], [-9.157, -7.046, 12.311], [-12.19, -7.044, 12.305], [-4.566, -4.405, 12.304], [-7.629, -4.403, 12.301], [-10.676, -4.407, 12.308], [-3.05, -1.76, 12.309], [-6.094, -1.753, 12.301], [-9.151, -1.76, 12.307], [-7.629, -9.685, 12.307], [-4.571, 0.881, 12.308], [-7.62, 0.882, 12.309], [-7.625, -6.173, 14.574], [-10.67, -6.166, 14.602], [-6.094, -8.806, 14.572], [-6.09, -3.531, 14.559], [-9.167, -3.526, 14.576], [-4.556, -6.166, 14.579], [-4.562, -0.867, 14.587], [-7.621, -0.878, 14.579], [-3.046, -3.537, 14.588], [-9.16, -8.816, 14.592], [-6.075, 1.744, 14.584], [-1.525, -0.892, 14.586], [-4.575, -7.908, 15.748], [-7.636, -7.935, 15.727], [-10.659, -7.938, 15.773], [-3.051, -5.292, 15.778], [-6.08, -5.295, 15.716], [-9.151, -5.283, 15.727], [-1.525, -2.654, 15.726], [-4.562, -2.642, 15.715], [-7.632, -2.655, 15.71], [0.022, -0.023, 15.71], [-3.048, -0.004, 15.766], [-6.088, 0.003, 15.758], [-6.106, -7.044, 16.843], [-9.134, -7.039, 16.89], [-12.197, -7.043, 16.815], [-4.585, -4.395, 16.872], [-7.622, -4.415, 16.802], [-10.673, -4.401, 16.927], [-3.052, -1.779, 16.874], [-6.095, -1.781, 16.786], [-9.135, -1.77, 16.872], [-7.6, -9.697, 16.823], [-4.572, 0.876, 16.956], [-7.619, 0.875, 16.886], [-9.377, -0.153, 19.296], [-12.591, -3.295, 19.25], [-16.094, -6.207, 19.261], [-12.894, 1.095, 19.331], [-16.393, -1.743, 19.264], [-12.419, -8.193, 19.216], [-11.658, -0.89, 20.996], [-14.996, -3.925, 20.832], [-18.311, -7.07, 20.931], [-15.429, 0.596, 20.879], [-11.053, -5.209, 20.724], [-14.663, -8.36, 20.977], [-7.041, 0.051, 23.069], [-10.344, -3.03, 23.069], [-13.648, -6.111, 23.069], [-10.852, 1.372, 23.069], [-14.156, -1.709, 23.069], [-17.46, -4.79, 23.069], [-9.412, -0.536, 24.579], [-12.716, -3.617, 24.579], [-16.02, -6.698, 24.579], [-13.224, 0.785, 24.579], [-16.528, -2.296, 24.579], [-12.208, -8.018, 24.579], [-11.784, -1.122, 26.85], [-15.088, -4.204, 26.85], [-18.391, -7.284, 26.85], [-15.596, 0.198, 26.85], [-11.276, -5.524, 26.85], [-14.58, -8.605, 26.85], [-7.041, 0.051, 28.36], [-10.344, -3.03, 28.36], [-13.648, -6.111, 28.36], [-10.852, 1.372, 28.36], [-14.156, -1.709, 28.36], [-17.46, -4.79, 28.36]]}, "structure_relaxed_by_DFT": {"cell_angstrom": [[-7.624, 2.641, 0.0], [-6.099, -10.563, 0.0], [0.0, 0.0, 33.86]], "elements": ["Al", "Al", "Al", "Al", "Al", "Al", "Al", "Al", "Al", "Al", "Al", "Al", "Ti", "Ti", "Ti", "Ti", "Ti", "Ti", "Ti", "Ti", "Ti", "Ti", "Ti", "Ti", "C", "C", "C", "C", "C", "C", "C", "C", "C", "C", "C", "C", "Ti", "Ti", "Ti", "Ti", "Ti", "Ti", "Ti", "Ti", "Ti", "Ti", "Ti", "Ti", "Al", "Al", "Al", "Al", "Al", "Al", "Al", "Al", "Al", "Al", "Al", "Al", "Ti", "Ti", "Ti", "Ti", "Ti", "Ti", "Ti", "Ti", "Ti", "Ti", "Ti", "Ti", "C", "C", "C", "C", "C", "C", "C", "C", "C", "C", "C", "C", "Ti", "Ti", "Ti", "Ti", "Ti", "Ti", "Ti", "Ti", "Ti", "Ti", "Ti", "Ti", "Sb", "Sb", "Sb", "Sb", "Sb", "Sb", "Sb", "Sb", "Sb", "Sb", "Sb", "Sb", "Sb", "Sb", "Sb", "Sb", "Sb", "Sb", "Sb", "Sb", "Sb", "Sb", "Sb", "Sb", "Sb", "Sb", "Sb", "Sb", "Sb", "Sb", "Sb", "Sb", "Sb", "Sb", "Sb", "Sb"], "positions_angstrom": [[-7.624, -6.162, 5.5], [-10.673, -6.162, 5.5], [-6.099, -8.803, 5.5], [-6.099, -3.521, 5.5], [-9.149, -3.521, 5.5], [-4.574, -6.162, 5.5], [-4.574, -0.88, 5.5], [-7.624, -0.88, 5.5], [-3.05, -3.521, 5.5], [-9.149, -8.803, 5.5], [-6.099, 1.76, 5.5], [-1.525, -0.88, 5.5], [-6.099, -7.042, 7.73], [-9.149, -7.042, 7.73], [-12.198, -7.042, 7.73], [-4.575, -4.402, 7.73], [-7.624, -4.402, 7.73], [-10.674, -4.402, 7.73], [-3.05, -1.761, 7.73], [-6.099, -1.761, 7.73], [-9.149, -1.761, 7.73], [-7.624, -9.683, 7.73], [-4.575, 0.88, 7.73], [-7.624, 0.88, 7.73], [-4.574, -7.923, 8.892], [-7.624, -7.923, 8.892], [-10.673, -7.923, 8.892], [-3.05, -5.282, 8.892], [-6.099, -5.282, 8.892], [-9.149, -5.282, 8.892], [-1.525, -2.641, 8.892], [-4.574, -2.641, 8.892], [-7.624, -2.641, 8.892], [-0.0, -0.0, 8.892], [-3.05, -0.0, 8.892], [-6.099, -0.0, 8.892], [-7.624, -6.162, 10.03], [-10.673, -6.162, 10.03], [-6.099, -8.803, 10.03], [-6.099, -3.521, 10.03], [-9.148, -3.521, 10.03], [-4.574, -6.162, 10.03], [-4.574, -0.88, 10.03], [-7.624, -0.88, 10.03], [-3.049, -3.521, 10.03], [-9.148, -8.803, 10.03], [-6.099, 1.76, 10.03], [-1.525, -0.88, 10.03], [-6.1, -7.029, 12.309], [-9.142, -7.038, 12.315], [-12.188, -7.036, 12.307], [-4.576, -4.405, 12.305], [-7.628, -4.408, 12.312], [-10.684, -4.409, 12.307], [-3.06, -1.763, 12.302], [-6.093, -1.76, 12.305], [-9.159, -1.768, 12.304], [-7.632, -9.67, 12.302], [-4.561, 0.882, 12.307], [-7.623, 0.888, 12.298], [-7.617, -6.171, 14.592], [-10.65, -6.16, 14.583], [-6.093, -8.786, 14.563], [-6.087, -3.53, 14.567], [-9.162, -3.533, 14.568], [-4.565, -6.159, 14.582], [-4.568, -0.87, 14.57], [-7.633, -0.873, 14.542], [-3.064, -3.517, 14.574], [-9.14, -8.788, 14.593], [-6.076, 1.754, 14.563], [-1.536, -0.873, 14.546], [-4.563, -7.91, 15.722], [-7.608, -7.926, 15.762], [-10.661, -7.93, 15.754], [-3.054, -5.266, 15.749], [-6.072, -5.284, 15.748], [-9.142, -5.288, 15.762], [-1.549, -2.628, 15.684], [-4.572, -2.628, 15.749], [-7.638, -2.648, 15.685], [0.016, -0.014, 15.666], [-3.052, 0.014, 15.732], [-6.097, 0.008, 15.73], [-6.082, -7.022, 16.886], [-9.13, -7.053, 16.923], [-12.188, -7.027, 16.801], [-4.562, -4.391, 16.896], [-7.61, -4.404, 16.833], [-10.69, -4.391, 16.886], [-3.05, -1.736, 16.855], [-6.135, -1.762, 16.784], [-9.131, -1.746, 16.82], [-7.577, -9.717, 16.82], [-4.573, 0.88, 16.903], [-7.65, 0.871, 16.812], [-9.346, -0.021, 19.195], [-12.234, -3.441, 19.328], [-16.452, -6.482, 19.162], [-13.121, 1.27, 19.374], [-16.582, -0.858, 19.047], [-12.934, -8.3, 19.081], [-11.732, -0.688, 20.88], [-15.184, -3.53, 19.301], [-18.652, -6.897, 20.939], [-15.593, 0.835, 21.098], [-10.838, -6.176, 19.193], [-14.863, -8.113, 21.165], [-7.26, 0.322, 23.068], [-10.564, -2.759, 23.068], [-13.867, -5.84, 23.068], [-11.072, 1.642, 23.068], [-14.376, -1.439, 23.068], [-17.679, -4.52, 23.068], [-9.632, -0.265, 24.578], [-12.936, -3.346, 24.578], [-16.239, -6.427, 24.578], [-13.444, 1.055, 24.578], [-16.747, -2.026, 24.578], [-12.427, -7.748, 24.578], [-12.004, -0.852, 26.849], [-15.307, -3.933, 26.849], [-18.611, -7.014, 26.849], [-15.816, 0.468, 26.849], [-11.496, -5.254, 26.849], [-14.799, -8.334, 26.849], [-7.26, 0.322, 28.359], [-10.564, -2.759, 28.359], [-13.867, -5.84, 28.359], [-11.072, 1.642, 28.359], [-14.376, -1.439, 28.359], [-17.679, -4.52, 28.359]]}, "work_of_adhesion_is_capped": "The calculated work to part is larger than the metal's own work of cohesion, so the work of adhesion is the latter. The work to part is the interface's, and a margin of under about 0.1 J/m² doesn't settle which would break first.", "notes_on_the_results": {"warnings": ["The first layer's atoms have moved sideways against one another by 0.8 Å in rms, so that layer has turned or rearranged under the rest of the film, and the results are for that structure. In PET-MAD this placing takes 2.05 J/m² to part, against a median of 2.05 for all 16.", "By PET-MAD's energies of known phases, these two would react, by 0.08 eV an atom. This is their contact before any new phase has grown."]}, "run_times": ["search of a film's placings with PET-MAD (132 atoms): 179 s on 16 vCPUs (AMD EPYC).", "r²SCAN+rVV10 relaxation of a slab, 5 runs (36 to 132 atoms): 32 to 1,654 s each on 16 vCPUs (AMD EPYC)."]}